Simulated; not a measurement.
{"material": "amorphous Ga₂O₃ on 4H-SiC", "family": "amorphous insulators on GaN and silicon carbide", "design": {"channel": "4H-SiC", "host": "Ga", "guest": null, "share": 0.1, "nitrogen": 0}, "what": "one periodic stack of amorphous Ga₂O₃ and 4H-SiC(0001), with two interfaces", "formula": "Ga46C120H24O81Si120", "method": "Quenched from the melt with the learned potential PET-MAD, and partly relaxed in r²SCAN with the channel's inner planes held. The barriers use this stack's line-up, HSE06 edges for the channel, and dielectric-dependent PBE0 edges for the vibrating glass. The channel is two mirrored halves, whose backs are capped with hydrogen and face each other across a gap.", "check_against_measurements": {"summary": "Barriers for holes were compared with 18 photoemission values from three groups, mostly of simple oxides on GaN. A change of insulator within one group's values was 0.63 eV off, against 1.03 eV for predicting no change, but among the metal oxides alone it was hardly better than predicting no change. Barriers for electrons failed the same check (1.6 eV off, no better than no change), and oxynitrides, the interface's own dipole and the other properties are unchecked.", "properties": {"barrier for holes": {"bar": "missed, with an error in a change of 0.63 eV, where 0.5 was allowed and predicting no change gives 1.03", "least_change_taken_as_resolved": "0.65 eV"}}, "failed": {"barrier for electrons": "an error in a change of 1.63 eV, against a bar of 0.50 and 1.60 for predicting no change"}}, "known_limit": "Against 12 measured cases on GaN and SiC, ten of this method's conduction edges were within about 0.8 eV, as often high as low. MgO's was about 3 eV too low, and that of an oxide of Al and Ti 1.5 eV too high. So a change in the barrier for electrons between insulators was no better than predicting none.", "caveats": ["By our own rule, a cell is partly crystallised if its cations' strongest Bragg peak is over half a perfect crystal's. Glassy ones have 0.15 to 0.4 of it, and some lie between.", "The hybrid's gaps of these glasses can miss those of real films by about 2 eV either way. Silica's is 9.9 eV against a measured 8.9 (Afanas'ev and Stesmans, 2000), and MgO's barriers on GaN are 2.3 eV for holes and 0.1 for electrons, against a measured 1.2 and 2.8 (Supardan and colleagues, 2019)."], "quench_ps": 13.8, "partly_crystallised": false, "strongest_bragg_peak_of_the_cations": 0.18, "barriers_ev": {"electrons": -1.548, "holes": 3.096}, "r2scan_gap_at_one_k_point_ev": 0.901, "largest_force_left_ev_angstrom": 0.642, "structure_from_learned_potential": {"lattice_angstrom": [[9.228, 5.328, 0.0], [-9.228, 5.328, 0.0], [0.0, 0.0, 45.111]], "sites_fractional": [["Si", 0.9997, 0.5065, 0.6071], ["Si", 0.1652, 0.837, 0.6069], ["Si", 0.9953, 0.0, 0.6082], ["Si", 0.1643, 0.3398, 0.6068], ["Si", 0.3322, 0.6714, 0.608], ["Si", 0.3303, 0.1743, 0.6088], ["Si", 0.5025, 0.5031, 0.607], ["Si", 0.6636, 0.8366, 0.6085], ["Si", 0.4991, 0.0047, 0.6078], ["Si", 0.6645, 0.3344, 0.6083], ["Si", 0.8311, 0.6694, 0.608], ["Si", 0.8347, 0.1689, 0.6082], ["C", 0.1675, 0.6711, 0.5928], ["C", 0.332, 0.0062, 0.5944], ["C", 0.163, 0.1701, 0.5942], ["C", 0.3351, 0.505, 0.5939], ["C", 0.4978, 0.8369, 0.594], ["C", 0.4992, 0.3354, 0.5933], ["C", 0.6663, 0.6704, 0.5939], ["C", 0.8306, 0.001, 0.5936], ["C", 0.6669, 0.1693, 0.5943], ["C", 0.8305, 0.502, 0.594], ["C", 0.9977, 0.8343, 0.5936], ["C", 0.9986, 0.338, 0.5935], ["Si", 0.167, 0.6674, 0.5516], ["Si", 0.3331, 0.0014, 0.5522], ["Si", 0.166, 0.1671, 0.5522], ["Si", 0.3338, 0.501, 0.5519], ["Si", 0.4995, 0.8339, 0.5521], ["Si", 0.4998, 0.3333, 0.5519], ["Si", 0.6668, 0.6674, 0.552], ["Si", 0.8327, 0.0, 0.5521], ["Si", 0.6667, 0.1671, 0.5522], ["Si", 0.8326, 0.5002, 0.5521], ["Si", 0.9993, 0.8332, 0.5519], ["Si", 0.9996, 0.3339, 0.5518], ["C", 0.1667, 0.5, 0.5378], ["C", 0.3333, 0.8333, 0.5378], ["C", 0.1667, 1.0, 0.5378], ["C", 0.3333, 0.3333, 0.5378], ["C", 0.5, 0.6667, 0.5378], ["C", 0.5, 0.1667, 0.5378], ["C", 0.6667, 0.5, 0.5378], ["C", 0.8333, 0.8333, 0.5378], ["C", 0.6667, 1.0, 0.5378], ["C", 0.8333, 0.3333, 0.5378], ["C", 0.0, 0.6667, 0.5378], ["C", 0.0, 0.1667, 0.5378], ["Si", 0.1667, 0.5, 0.4959], ["Si", 0.3333, 0.8333, 0.4959], ["Si", 0.1667, 1.0, 0.4959], ["Si", 0.3333, 0.3333, 0.4959], ["Si", 0.5, 0.6667, 0.4959], ["Si", 0.5, 0.1667, 0.4959], ["Si", 0.6667, 0.5, 0.4959], ["Si", 0.8333, 0.8333, 0.4959], ["Si", 0.6667, 1.0, 0.4959], ["Si", 0.8333, 0.3333, 0.4959], ["Si", 0.0, 0.6667, 0.4959], ["Si", 0.0, 0.1667, 0.4959], ["C", 0.1667, 0.6667, 0.4819], ["C", 0.3333, 0.0, 0.4819], ["C", 0.1667, 0.1667, 0.4819], ["C", 0.3333, 0.5, 0.4819], ["C", 0.5, 0.8333, 0.4819], ["C", 0.5, 0.3333, 0.4819], ["C", 0.6667, 0.6667, 0.4819], ["C", 0.8333, 0.0, 0.4819], ["C", 0.6667, 0.1667, 0.4819], ["C", 0.8333, 0.5, 0.4819], ["C", 0.0, 0.8333, 0.4819], ["C", 0.0, 0.3333, 0.4819], ["Si", 0.1667, 0.6667, 0.44], ["Si", 0.3333, 0.0, 0.44], ["Si", 0.1667, 0.1667, 0.44], ["Si", 0.3333, 0.5, 0.44], ["Si", 0.5, 0.8333, 0.44], ["Si", 0.5, 0.3333, 0.44], ["Si", 0.6667, 0.6667, 0.44], ["Si", 0.8333, 0.0, 0.44], ["Si", 0.6667, 0.1667, 0.44], ["Si", 0.8333, 0.5, 0.44], ["Si", 0.0, 0.8333, 0.44], ["Si", 0.0, 0.3333, 0.44], ["C", 1.0, 0.5, 0.4262], ["C", 0.1667, 0.8333, 0.4262], ["C", 0.0, 0.0, 0.4262], ["C", 0.1667, 0.3333, 0.4262], ["C", 0.3333, 0.6667, 0.4262], ["C", 0.3333, 0.1667, 0.4262], ["C", 0.5, 0.5, 0.4262], ["C", 0.6667, 0.8333, 0.4262], ["C", 0.5, 1.0, 0.4262], ["C", 0.6667, 0.3333, 0.4262], ["C", 0.8333, 0.6667, 0.4262], ["C", 0.8333, 0.1667, 0.4262], ["Si", 1.0, 0.5, 0.3842], ["Si", 0.1667, 0.8333, 0.3842], ["Si", 0.0, 0.0, 0.3842], ["Si", 0.1667, 0.3333, 0.3842], ["Si", 0.3333, 0.6667, 0.3842], ["Si", 0.3333, 0.1667, 0.3842], ["Si", 0.5, 0.5, 0.3842], ["Si", 0.6667, 0.8333, 0.3842], ["Si", 0.5, 1.0, 0.3842], ["Si", 0.6667, 0.3333, 0.3842], ["Si", 0.8333, 0.6667, 0.3842], ["Si", 0.8333, 0.1667, 0.3842], ["C", 0.1667, 0.6667, 0.3702], ["C", 0.3333, 0.0, 0.3702], ["C", 0.1667, 0.1667, 0.3702], ["C", 0.3333, 0.5, 0.3702], ["C", 0.5, 0.8333, 0.3702], ["C", 0.5, 0.3333, 0.3702], ["C", 0.6667, 0.6667, 0.3702], ["C", 0.8333, 0.0, 0.3702], ["C", 0.6667, 0.1667, 0.3702], ["C", 0.8333, 0.5, 0.3702], ["C", 0.0, 0.8333, 0.3702], ["C", 0.0, 0.3333, 0.3702], ["H", 0.1667, 0.6667, 0.3465], ["H", 0.3333, 0.0, 0.3465], ["H", 0.1667, 0.1667, 0.3465], ["H", 0.3333, 0.5, 0.3465], ["H", 0.5, 0.8333, 0.3465], ["H", 0.5, 0.3333, 0.3465], ["H", 0.6667, 0.6667, 0.3465], ["H", 0.8333, 0.0, 0.3465], ["H", 0.6667, 0.1667, 0.3465], ["H", 0.8333, 0.5, 0.3465], ["H", 0.0, 0.8333, 0.3465], ["H", 0.0, 0.3333, 0.3465], ["Si", 0.0038, 0.5021, 0.9983], ["Si", 0.1652, 0.836, 0.0004], ["Si", 0.0028, 0.0061, 0.9979], ["Si", 0.1658, 0.3348, 0.9999], ["Si", 0.334, 0.6707, 0.0009], ["Si", 0.3353, 0.1689, 0.0014], ["Si", 0.5028, 0.5038, 0.9982], ["Si", 0.6667, 0.8353, 0.9989], ["Si", 0.4996, 0.999, 0.0017], ["Si", 0.6672, 0.3353, 0.9994], ["Si", 0.8307, 0.6676, 0.9971], ["Si", 0.8339, 0.1692, 0.9992], ["C", 0.1673, 0.6702, 0.0142], ["C", 0.3332, 0.001, 0.0151], ["C", 0.1676, 0.1691, 0.0137], ["C", 0.3337, 0.5019, 0.0129], ["C", 0.5013, 0.8341, 0.0144], ["C", 0.501, 0.3367, 0.014], ["C", 0.6672, 0.6693, 0.0133], ["C", 0.8348, 0.0018, 0.0128], ["C", 0.667, 0.1675, 0.0139], ["C", 0.8354, 0.5028, 0.0122], ["C", 0.9979, 0.8362, 0.0123], ["C", 0.0001, 0.3344, 0.014], ["Si", 0.1664, 0.6671, 0.0557], ["Si", 0.3332, 0.0, 0.0562], ["Si", 0.1664, 0.1669, 0.0556], ["Si", 0.3335, 0.5001, 0.0553], ["Si", 0.5004, 0.8332, 0.056], ["Si", 0.5005, 0.3344, 0.0555], ["Si", 0.667, 0.667, 0.0551], ["Si", 0.8339, 0.0001, 0.055], ["Si", 0.6671, 0.1672, 0.0556], ["Si", 0.8339, 0.5007, 0.0547], ["Si", 0.999, 0.8337, 0.0549], ["Si", 0.9998, 0.3336, 0.0555], ["C", 0.1667, 0.5, 0.0696], ["C", 0.3333, 0.8333, 0.0696], ["C", 0.1667, 1.0, 0.0696], ["C", 0.3333, 0.3333, 0.0696], ["C", 0.5, 0.6667, 0.0696], ["C", 0.5, 0.1667, 0.0696], ["C", 0.6667, 0.5, 0.0696], ["C", 0.8333, 0.8333, 0.0696], ["C", 0.6667, 1.0, 0.0696], ["C", 0.8333, 0.3333, 0.0696], ["C", 0.0, 0.6667, 0.0696], ["C", 0.0, 0.1667, 0.0696], ["Si", 0.1667, 0.5, 0.1116], ["Si", 0.3333, 0.8333, 0.1116], ["Si", 0.1667, 1.0, 0.1116], ["Si", 0.3333, 0.3333, 0.1116], ["Si", 0.5, 0.6667, 0.1116], ["Si", 0.5, 0.1667, 0.1116], ["Si", 0.6667, 0.5, 0.1116], ["Si", 0.8333, 0.8333, 0.1116], ["Si", 0.6667, 1.0, 0.1116], ["Si", 0.8333, 0.3333, 0.1116], ["Si", 0.0, 0.6667, 0.1116], ["Si", 0.0, 0.1667, 0.1116], ["C", 0.1667, 0.6667, 0.1256], ["C", 0.3333, 0.0, 0.1256], ["C", 0.1667, 0.1667, 0.1256], ["C", 0.3333, 0.5, 0.1256], ["C", 0.5, 0.8333, 0.1256], ["C", 0.5, 0.3333, 0.1256], ["C", 0.6667, 0.6667, 0.1256], ["C", 0.8333, 0.0, 0.1256], ["C", 0.6667, 0.1667, 0.1256], ["C", 0.8333, 0.5, 0.1256], ["C", 0.0, 0.8333, 0.1256], ["C", 0.0, 0.3333, 0.1256], ["Si", 0.1667, 0.6667, 0.1675], ["Si", 0.3333, 0.0, 0.1675], ["Si", 0.1667, 0.1667, 0.1675], ["Si", 0.3333, 0.5, 0.1675], ["Si", 0.5, 0.8333, 0.1675], ["Si", 0.5, 0.3333, 0.1675], ["Si", 0.6667, 0.6667, 0.1675], ["Si", 0.8333, 0.0, 0.1675], ["Si", 0.6667, 0.1667, 0.1675], ["Si", 0.8333, 0.5, 0.1675], ["Si", 0.0, 0.8333, 0.1675], ["Si", 0.0, 0.3333, 0.1675], ["C", 1.0, 0.5, 0.1813], ["C", 0.1667, 0.8333, 0.1813], ["C", 0.0, 0.0, 0.1813], ["C", 0.1667, 0.3333, 0.1813], ["C", 0.3333, 0.6667, 0.1813], ["C", 0.3333, 0.1667, 0.1813], ["C", 0.5, 0.5, 0.1813], ["C", 0.6667, 0.8333, 0.1813], ["C", 0.5, 1.0, 0.1813], ["C", 0.6667, 0.3333, 0.1813], ["C", 0.8333, 0.6667, 0.1813], ["C", 0.8333, 0.1667, 0.1813], ["Si", 1.0, 0.5, 0.2233], ["Si", 0.1667, 0.8333, 0.2233], ["Si", 0.0, 0.0, 0.2233], ["Si", 0.1667, 0.3333, 0.2233], ["Si", 0.3333, 0.6667, 0.2233], ["Si", 0.3333, 0.1667, 0.2233], ["Si", 0.5, 0.5, 0.2233], ["Si", 0.6667, 0.8333, 0.2233], ["Si", 0.5, 1.0, 0.2233], ["Si", 0.6667, 0.3333, 0.2233], ["Si", 0.8333, 0.6667, 0.2233], ["Si", 0.8333, 0.1667, 0.2233], ["C", 0.1667, 0.6667, 0.2372], ["C", 0.3333, 0.0, 0.2372], ["C", 0.1667, 0.1667, 0.2372], ["C", 0.3333, 0.5, 0.2372], ["C", 0.5, 0.8333, 0.2372], ["C", 0.5, 0.3333, 0.2372], ["C", 0.6667, 0.6667, 0.2372], ["C", 0.8333, 0.0, 0.2372], ["C", 0.6667, 0.1667, 0.2372], ["C", 0.8333, 0.5, 0.2372], ["C", 0.0, 0.8333, 0.2372], ["C", 0.0, 0.3333, 0.2372], ["H", 0.1667, 0.6667, 0.261], ["H", 0.3333, 0.0, 0.261], ["H", 0.1667, 0.1667, 0.261], ["H", 0.3333, 0.5, 0.261], ["H", 0.5, 0.8333, 0.261], ["H", 0.5, 0.3333, 0.261], ["H", 0.6667, 0.6667, 0.261], ["H", 0.8333, 0.0, 0.261], ["H", 0.6667, 0.1667, 0.261], ["H", 0.8333, 0.5, 0.261], ["H", 0.0, 0.8333, 0.261], ["H", 0.0, 0.3333, 0.261], ["Ga", 0.6767, 0.9131, 0.9265], ["Ga", 0.4496, 0.0309, 0.8907], ["O", 0.3705, 0.3618, 0.7415], ["O", 0.3011, 0.7517, 0.8005], ["O", 0.3901, 0.5553, 0.9109], ["O", 0.0264, 0.153, 0.6951], ["O", 0.7861, 0.1177, 0.8386], ["O", 0.3904, 0.2438, 0.8025], ["O", 0.6185, 0.8241, 0.8041], ["O", 0.7421, 0.3257, 0.805], ["Ga", 0.1589, 0.5914, 0.8258], ["Ga", 0.1834, 0.5086, 0.9425], ["O", 0.0334, 0.0778, 0.8614], ["Ga", 0.5458, 0.2243, 0.8164], ["O", 0.0064, 0.4001, 0.6935], ["O", 0.5952, 0.1884, 0.9104], ["Ga", 0.3077, 0.8221, 0.9419], ["O", 0.0269, 0.5057, 0.9631], ["O", 0.6563, 0.333, 0.6448], ["O", 0.8553, 0.0524, 0.9106], ["O", 0.459, 0.8442, 0.6992], ["Ga", 0.3261, 0.8499, 0.6683], ["O", 0.5467, 0.8007, 0.8578], ["O", 0.1471, 0.0734, 0.7477], ["O", 0.7059, 0.1723, 0.6957], ["O", 0.5369, 0.3389, 0.6937], ["O", 0.0598, 0.5095, 0.7896], ["Ga", 0.3963, 0.3961, 0.8998], ["O", 0.6729, 0.465, 0.7584], ["O", 0.657, 0.8329, 0.6441], ["O", 0.4842, 0.024, 0.8168], ["Ga", 0.9704, 0.7769, 0.8257], ["O", 0.1604, 0.6854, 0.6884], ["O", 0.5783, 0.6829, 0.7556], ["O", 0.2381, 0.5903, 0.8617], ["O", 0.6001, 0.4699, 0.906], ["O", 0.6527, 0.3224, 0.9637], ["Ga", 0.9275, 0.4873, 0.7157], ["O", 0.1753, 0.3634, 0.6433], ["O", 0.1638, 0.835, 0.6434], ["Ga", 0.2795, 0.9036, 0.825], ["Ga", 0.4224, 0.5488, 0.7245], ["O", 0.3144, 0.5022, 0.8031], ["O", 0.3316, 0.1963, 0.645], ["O", 0.1394, 0.9456, 0.8082], ["O", 0.2798, 0.4295, 0.6948], ["Ga", 0.7399, 0.8804, 0.7415], ["O", 0.8726, 0.444, 0.8783], ["O", 0.6852, 0.0049, 0.7549], ["Ga", 0.4419, 0.691, 0.7841], ["O", 0.3699, 0.0297, 0.6896], ["O", 0.8419, 0.8025, 0.85], ["O", 0.4919, 0.0063, 0.6443], ["Ga", 0.9906, 0.1872, 0.8383], ["O", 0.8643, 0.8187, 0.7558], ["O", 0.5871, 0.5594, 0.8167], ["Ga", 0.4018, 0.9656, 0.7245], ["O", 0.8203, 0.6675, 0.9612], ["Ga", 0.7031, 0.1644, 0.7374], ["Ga", 0.3921, 0.6978, 0.8882], ["Ga", 0.5229, 0.3253, 0.7352], ["O", 0.1598, 0.3353, 0.963], ["O", 0.0695, 0.3636, 0.9131], ["Ga", 0.5928, 0.8007, 0.6816], ["O", 0.0715, 0.939, 0.9028], ["O", 0.0133, 0.3737, 0.8423], ["O", 0.3375, 0.1581, 0.9649], ["Ga", 0.6835, 0.3691, 0.8925], ["Ga", 0.61, 0.9591, 0.8283], ["O", 0.0105, 0.525, 0.6428], ["Ga", 0.1741, 0.0195, 0.939], ["Ga", 0.1682, 0.2474, 0.725], ["O", 0.3209, 0.6289, 0.7494], ["O", 0.3214, 0.0212, 0.8612], ["Ga", 0.5029, 0.159, 0.9476], ["O", 0.8385, 0.5565, 0.692], ["O", 0.5745, 0.6256, 0.696], ["Ga", 0.5478, 0.1782, 0.6722], ["Ga", 0.193, 0.1155, 0.7873], ["O", 0.8344, 0.1649, 0.9632], ["O", 0.6187, 0.2684, 0.8553], ["Ga", 0.0502, 0.8588, 0.7382], ["Ga", 0.3988, 0.4063, 0.8231], ["Ga", 0.0021, 0.6969, 0.669], ["O", 0.0239, 0.0323, 0.9609], ["O", 0.2726, 0.2084, 0.9118], ["Ga", 0.1381, 0.3836, 0.7823], ["O", 0.103, 0.2146, 0.8042], ["O", 0.3263, 0.6763, 0.645], ["Ga", 0.1838, 0.6814, 0.761], ["O", 0.8374, 0.3512, 0.7456], ["O", 0.8604, 0.6377, 0.7986], ["Ga", 0.6628, 0.622, 0.9374], ["O", 0.4949, 0.8848, 0.9082], ["O", 0.9981, 0.6337, 0.7462], ["O", 0.6572, 0.8302, 0.9628], ["O", 0.3427, 0.3267, 0.8599], ["Ga", 0.8974, 0.9156, 0.8901], ["O", 0.519, 0.1481, 0.7443], ["O", 0.0767, 0.3156, 0.747], ["O", 0.8426, 0.1672, 0.6436], ["Ga", 0.8905, 0.2122, 0.6816], ["Ga", 0.3317, 0.3544, 0.6625], ["Ga", 0.7118, 0.6382, 0.7751], ["Ga", 0.8507, 0.4742, 0.7769], ["Ga", 0.1589, 0.5226, 0.668], ["O", 0.2389, 0.8699, 0.748], ["Ga", 0.6507, 0.7273, 0.8381], ["O", 0.3306, 0.6784, 0.964], ["O", 0.3296, 0.9911, 0.9228], ["O", 0.7168, 0.7726, 0.9085], ["Ga", 0.0683, 0.4948, 0.8866], ["Ga", 0.9502, 0.9643, 0.682], ["O", 0.7718, 0.916, 0.7008], ["Ga", 0.9839, 0.1956, 0.9385], ["O", 0.2088, 0.6615, 0.9135], ["O", 0.0211, 0.8531, 0.6974], ["O", 0.8276, 0.6656, 0.6448], ["O", 0.1066, 0.7306, 0.8394], ["Ga", 0.6646, 0.518, 0.6725], ["O", 0.1682, 0.847, 0.9639], ["O", 0.9909, 0.9895, 0.6435], ["O", 0.5063, 0.4969, 0.644], ["Ga", 0.2081, 0.1054, 0.8768], ["O", 0.4896, 0.9902, 0.9651], ["O", 0.5086, 0.51, 0.9624], ["Ga", 0.8122, 0.314, 0.8431]]}, "structure_after_r2scan": {"lattice_angstrom": [[9.228, 5.328, 0.0], [-9.228, 5.328, 0.0], [0.0, 0.0, 45.111]], "sites_fractional": [["Si", 0.0004, 0.5029, 0.606], ["Si", 0.1668, 0.8345, 0.6067], ["Si", 0.9953, 0.9968, 0.6091], ["Si", 0.17, 0.3392, 0.6082], ["Si", 0.3346, 0.6701, 0.6073], ["Si", 0.3341, 0.1707, 0.6085], ["Si", 0.507, 0.5001, 0.6074], ["Si", 0.6632, 0.8325, 0.6096], ["Si", 0.4999, 0.0018, 0.6073], ["Si", 0.6665, 0.3298, 0.6064], ["Si", 0.8339, 0.6668, 0.6074], ["Si", 0.8365, 0.1664, 0.6075], ["C", 0.1684, 0.6685, 0.5927], ["C", 0.3332, 0.003, 0.5941], ["C", 0.1647, 0.1677, 0.5954], ["C", 0.3387, 0.5033, 0.5945], ["C", 0.4999, 0.835, 0.5941], ["C", 0.5013, 0.3329, 0.5929], ["C", 0.6686, 0.6688, 0.5943], ["C", 0.8309, 0.9974, 0.5942], ["C", 0.6682, 0.1655, 0.5936], ["C", 0.8318, 0.4995, 0.5934], ["C", 0.9997, 0.8331, 0.5939], ["C", 0.0027, 0.3358, 0.5938], ["Si", 0.1673, 0.6671, 0.5513], ["Si", 0.3332, 0.0007, 0.5519], ["Si", 0.1658, 0.1667, 0.5525], ["Si", 0.3345, 0.5006, 0.552], ["Si", 0.5001, 0.8337, 0.552], ["Si", 0.5, 0.333, 0.5515], ["Si", 0.667, 0.6672, 0.552], ["Si", 0.8326, 0.9989, 0.5522], ["Si", 0.6667, 0.1661, 0.5517], ["Si", 0.8327, 0.4998, 0.5515], ["Si", 0.9996, 0.8332, 0.5519], ["Si", 0.0007, 0.3335, 0.5518], ["C", 0.1667, 0.5, 0.5378], ["C", 0.3333, 0.8333, 0.5378], ["C", 0.1667, 1.0, 0.5378], ["C", 0.3333, 0.3333, 0.5378], ["C", 0.5, 0.6667, 0.5378], ["C", 0.5, 0.1667, 0.5378], ["C", 0.6667, 0.5, 0.5378], ["C", 0.8333, 0.8333, 0.5378], ["C", 0.6667, 1.0, 0.5378], ["C", 0.8333, 0.3333, 0.5378], ["C", 0.0, 0.6667, 0.5378], ["C", 0.0, 0.1667, 0.5378], ["Si", 0.1667, 0.5, 0.4959], ["Si", 0.3333, 0.8333, 0.4959], ["Si", 0.1667, 1.0, 0.4959], ["Si", 0.3333, 0.3333, 0.4959], ["Si", 0.5, 0.6667, 0.4959], ["Si", 0.5, 0.1667, 0.4959], ["Si", 0.6667, 0.5, 0.4959], ["Si", 0.8333, 0.8333, 0.4959], ["Si", 0.6667, 1.0, 0.4959], ["Si", 0.8333, 0.3333, 0.4959], ["Si", 0.0, 0.6667, 0.4959], ["Si", 0.0, 0.1667, 0.4959], ["C", 0.1667, 0.6667, 0.4819], ["C", 0.3333, 0.0, 0.4819], ["C", 0.1667, 0.1667, 0.4819], ["C", 0.3333, 0.5, 0.4819], ["C", 0.5, 0.8333, 0.4819], ["C", 0.5, 0.3333, 0.4819], ["C", 0.6667, 0.6667, 0.4819], ["C", 0.8333, 0.0, 0.4819], ["C", 0.6667, 0.1667, 0.4819], ["C", 0.8333, 0.5, 0.4819], ["C", 0.0, 0.8333, 0.4819], ["C", 0.0, 0.3333, 0.4819], ["Si", 0.1667, 0.6667, 0.44], ["Si", 0.3333, 0.0, 0.44], ["Si", 0.1667, 0.1667, 0.44], ["Si", 0.3333, 0.5, 0.44], ["Si", 0.5, 0.8333, 0.44], ["Si", 0.5, 0.3333, 0.44], ["Si", 0.6667, 0.6667, 0.44], ["Si", 0.8333, 0.0, 0.44], ["Si", 0.6667, 0.1667, 0.44], ["Si", 0.8333, 0.5, 0.44], ["Si", 0.0, 0.8333, 0.44], ["Si", 0.0, 0.3333, 0.44], ["C", 1.0, 0.5, 0.4262], ["C", 0.1667, 0.8333, 0.4262], ["C", 0.0, 0.0, 0.4262], ["C", 0.1667, 0.3333, 0.4262], ["C", 0.3333, 0.6667, 0.4262], ["C", 0.3333, 0.1667, 0.4262], ["C", 0.5, 0.5, 0.4262], ["C", 0.6667, 0.8333, 0.4262], ["C", 0.5, 1.0, 0.4262], ["C", 0.6667, 0.3333, 0.4262], ["C", 0.8333, 0.6667, 0.4262], ["C", 0.8333, 0.1667, 0.4262], ["Si", 1.0, 0.5, 0.3842], ["Si", 0.1667, 0.8333, 0.3842], ["Si", 0.0, 0.0, 0.3842], ["Si", 0.1667, 0.3333, 0.3842], ["Si", 0.3333, 0.6667, 0.3842], ["Si", 0.3333, 0.1667, 0.3842], ["Si", 0.5, 0.5, 0.3842], ["Si", 0.6667, 0.8333, 0.3842], ["Si", 0.5, 1.0, 0.3842], ["Si", 0.6667, 0.3333, 0.3842], ["Si", 0.8333, 0.6667, 0.3842], ["Si", 0.8333, 0.1667, 0.3842], ["C", 0.1667, 0.6667, 0.3702], ["C", 0.3333, 0.0, 0.3702], ["C", 0.1667, 0.1667, 0.3702], ["C", 0.3333, 0.5, 0.3702], ["C", 0.5, 0.8333, 0.3702], ["C", 0.5, 0.3333, 0.3702], ["C", 0.6667, 0.6667, 0.3702], ["C", 0.8333, 0.0, 0.3702], ["C", 0.6667, 0.1667, 0.3702], ["C", 0.8333, 0.5, 0.3702], ["C", 0.0, 0.8333, 0.3702], ["C", 0.0, 0.3333, 0.3702], ["H", 0.1667, 0.6667, 0.3465], ["H", 0.3333, 0.0, 0.3465], ["H", 0.1667, 0.1667, 0.3465], ["H", 0.3333, 0.5, 0.3465], ["H", 0.5, 0.8333, 0.3465], ["H", 0.5, 0.3333, 0.3465], ["H", 0.6667, 0.6667, 0.3465], ["H", 0.8333, 0.0, 0.3465], ["H", 0.6667, 0.1667, 0.3465], ["H", 0.8333, 0.5, 0.3465], ["H", 0.0, 0.8333, 0.3465], ["H", 0.0, 0.3333, 0.3465], ["Si", 0.0026, 0.4996, 0.9988], ["Si", 0.1645, 0.8331, 0.0011], ["Si", 0.0025, 0.0035, 0.9985], ["Si", 0.1657, 0.3319, 0.0006], ["Si", 0.3336, 0.6675, 0.0015], ["Si", 0.335, 0.1661, 0.0016], ["Si", 0.5024, 0.5009, 0.9986], ["Si", 0.6662, 0.8327, 0.9992], ["Si", 0.499, 0.9959, 0.0021], ["Si", 0.6665, 0.3324, 0.9995], ["Si", 0.8305, 0.6649, 0.9974], ["Si", 0.8334, 0.1664, 0.9993], ["C", 0.1667, 0.6676, 0.0143], ["C", 0.3328, 0.9985, 0.0151], ["C", 0.1677, 0.1666, 0.0138], ["C", 0.3338, 0.4995, 0.0131], ["C", 0.5009, 0.8316, 0.0145], ["C", 0.5006, 0.3342, 0.0139], ["C", 0.667, 0.667, 0.0133], ["C", 0.8343, 0.9995, 0.0128], ["C", 0.6667, 0.1653, 0.0137], ["C", 0.8346, 0.5002, 0.0123], ["C", 0.9975, 0.8337, 0.0124], ["C", 0.9995, 0.3322, 0.0141], ["Si", 0.1663, 0.6667, 0.0559], ["Si", 0.3332, 0.9996, 0.0564], ["Si", 0.1665, 0.1665, 0.0558], ["Si", 0.3335, 0.4998, 0.0555], ["Si", 0.5003, 0.8328, 0.0562], ["Si", 0.5003, 0.3339, 0.0556], ["Si", 0.6669, 0.6667, 0.0552], ["Si", 0.8338, 0.9996, 0.0552], ["Si", 0.667, 0.1667, 0.0556], ["Si", 0.8335, 0.5001, 0.0549], ["Si", 0.9988, 0.8333, 0.0551], ["Si", 0.9995, 0.333, 0.0556], ["C", 0.1667, 0.5, 0.0696], ["C", 0.3333, 0.8333, 0.0696], ["C", 0.1667, 1.0, 0.0696], ["C", 0.3333, 0.3333, 0.0696], ["C", 0.5, 0.6667, 0.0696], ["C", 0.5, 0.1667, 0.0696], ["C", 0.6667, 0.5, 0.0696], ["C", 0.8333, 0.8333, 0.0696], ["C", 0.6667, 1.0, 0.0696], ["C", 0.8333, 0.3333, 0.0696], ["C", 0.0, 0.6667, 0.0696], ["C", 0.0, 0.1667, 0.0696], ["Si", 0.1667, 0.5, 0.1116], ["Si", 0.3333, 0.8333, 0.1116], ["Si", 0.1667, 1.0, 0.1116], ["Si", 0.3333, 0.3333, 0.1116], ["Si", 0.5, 0.6667, 0.1116], ["Si", 0.5, 0.1667, 0.1116], ["Si", 0.6667, 0.5, 0.1116], ["Si", 0.8333, 0.8333, 0.1116], ["Si", 0.6667, 1.0, 0.1116], ["Si", 0.8333, 0.3333, 0.1116], ["Si", 0.0, 0.6667, 0.1116], ["Si", 0.0, 0.1667, 0.1116], ["C", 0.1667, 0.6667, 0.1256], ["C", 0.3333, 0.0, 0.1256], ["C", 0.1667, 0.1667, 0.1256], ["C", 0.3333, 0.5, 0.1256], ["C", 0.5, 0.8333, 0.1256], ["C", 0.5, 0.3333, 0.1256], ["C", 0.6667, 0.6667, 0.1256], ["C", 0.8333, 0.0, 0.1256], ["C", 0.6667, 0.1667, 0.1256], ["C", 0.8333, 0.5, 0.1256], ["C", 0.0, 0.8333, 0.1256], ["C", 0.0, 0.3333, 0.1256], ["Si", 0.1667, 0.6667, 0.1675], ["Si", 0.3333, 0.0, 0.1675], ["Si", 0.1667, 0.1667, 0.1675], ["Si", 0.3333, 0.5, 0.1675], ["Si", 0.5, 0.8333, 0.1675], ["Si", 0.5, 0.3333, 0.1675], ["Si", 0.6667, 0.6667, 0.1675], ["Si", 0.8333, 0.0, 0.1675], ["Si", 0.6667, 0.1667, 0.1675], ["Si", 0.8333, 0.5, 0.1675], ["Si", 0.0, 0.8333, 0.1675], ["Si", 0.0, 0.3333, 0.1675], ["C", 1.0, 0.5, 0.1813], ["C", 0.1667, 0.8333, 0.1813], ["C", 0.0, 0.0, 0.1813], ["C", 0.1667, 0.3333, 0.1813], ["C", 0.3333, 0.6667, 0.1813], ["C", 0.3333, 0.1667, 0.1813], ["C", 0.5, 0.5, 0.1813], ["C", 0.6667, 0.8333, 0.1813], ["C", 0.5, 1.0, 0.1813], ["C", 0.6667, 0.3333, 0.1813], ["C", 0.8333, 0.6667, 0.1813], ["C", 0.8333, 0.1667, 0.1813], ["Si", 1.0, 0.5, 0.2233], ["Si", 0.1667, 0.8333, 0.2233], ["Si", 0.0, 0.0, 0.2233], ["Si", 0.1667, 0.3333, 0.2233], ["Si", 0.3333, 0.6667, 0.2233], ["Si", 0.3333, 0.1667, 0.2233], ["Si", 0.5, 0.5, 0.2233], ["Si", 0.6667, 0.8333, 0.2233], ["Si", 0.5, 1.0, 0.2233], ["Si", 0.6667, 0.3333, 0.2233], ["Si", 0.8333, 0.6667, 0.2233], ["Si", 0.8333, 0.1667, 0.2233], ["C", 0.1667, 0.6667, 0.2372], ["C", 0.3333, 0.0, 0.2372], ["C", 0.1667, 0.1667, 0.2372], ["C", 0.3333, 0.5, 0.2372], ["C", 0.5, 0.8333, 0.2372], ["C", 0.5, 0.3333, 0.2372], ["C", 0.6667, 0.6667, 0.2372], ["C", 0.8333, 0.0, 0.2372], ["C", 0.6667, 0.1667, 0.2372], ["C", 0.8333, 0.5, 0.2372], ["C", 0.0, 0.8333, 0.2372], ["C", 0.0, 0.3333, 0.2372], ["H", 0.1667, 0.6667, 0.261], ["H", 0.3333, 0.0, 0.261], ["H", 0.1667, 0.1667, 0.261], ["H", 0.3333, 0.5, 0.261], ["H", 0.5, 0.8333, 0.261], ["H", 0.5, 0.3333, 0.261], ["H", 0.6667, 0.6667, 0.261], ["H", 0.8333, 0.0, 0.261], ["H", 0.6667, 0.1667, 0.261], ["H", 0.8333, 0.5, 0.261], ["H", 0.0, 0.8333, 0.261], ["H", 0.0, 0.3333, 0.261], ["Ga", 0.6788, 0.9016, 0.9265], ["Ga", 0.4499, 0.0141, 0.8917], ["O", 0.4038, 0.3618, 0.7514], ["O", 0.2983, 0.7283, 0.8011], ["O", 0.3939, 0.541, 0.911], ["O", 0.945, 0.0846, 0.7006], ["O", 0.784, 0.0923, 0.8397], ["O", 0.3867, 0.2127, 0.8043], ["O", 0.6171, 0.801, 0.8053], ["O", 0.7419, 0.2964, 0.8045], ["Ga", 0.1574, 0.5643, 0.8261], ["Ga", 0.1773, 0.4984, 0.9443], ["O", 0.0336, 0.0565, 0.8613], ["Ga", 0.5463, 0.1981, 0.8167], ["O", 0.0227, 0.3854, 0.6925], ["O", 0.5923, 0.1768, 0.9106], ["Ga", 0.3046, 0.8134, 0.9433], ["O", 0.0243, 0.503, 0.9633], ["O", 0.6641, 0.3217, 0.6435], ["O", 0.8578, 0.0402, 0.9109], ["O", 0.4568, 0.8463, 0.6986], ["Ga", 0.3253, 0.8474, 0.668], ["O", 0.542, 0.7728, 0.8583], ["O", 0.1336, 0.0393, 0.7486], ["O", 0.7032, 0.1662, 0.6947], ["O", 0.5501, 0.3328, 0.6932], ["O", 0.0596, 0.4837, 0.7893], ["Ga", 0.3963, 0.3809, 0.8997], ["O", 0.6949, 0.4472, 0.7569], ["O", 0.6503, 0.8213, 0.6457], ["O", 0.4827, 0.9982, 0.8184], ["Ga", 0.9688, 0.7512, 0.8261], ["O", 0.1603, 0.6746, 0.6878], ["O", 0.5875, 0.6618, 0.7581], ["O", 0.2332, 0.5688, 0.8627], ["O", 0.6021, 0.456, 0.9058], ["O", 0.6521, 0.3184, 0.9636], ["Ga", 0.9398, 0.47, 0.7154], ["O", 0.1926, 0.3694, 0.6453], ["O", 0.1651, 0.83, 0.6434], ["Ga", 0.277, 0.879, 0.8263], ["Ga", 0.3488, 0.4661, 0.7273], ["O", 0.3127, 0.4786, 0.8047], ["O", 0.3471, 0.1921, 0.6446], ["O", 0.1389, 0.921, 0.8088], ["O", 0.2608, 0.2941, 0.7001], ["Ga", 0.73, 0.8412, 0.7409], ["O", 0.8742, 0.4258, 0.8777], ["O", 0.6995, 0.9866, 0.7518], ["Ga", 0.4469, 0.6621, 0.7842], ["O", 0.3622, 0.0223, 0.6902], ["O", 0.8411, 0.779, 0.8502], ["O", 0.491, 0.0024, 0.644], ["Ga", 0.9881, 0.1621, 0.8376], ["O", 0.8673, 0.7927, 0.7557], ["O", 0.5876, 0.5333, 0.8181], ["Ga", 0.4003, 0.9561, 0.7243], ["O", 0.8221, 0.6634, 0.9613], ["Ga", 0.7063, 0.144, 0.7361], ["Ga", 0.3904, 0.6802, 0.889], ["Ga", 0.5324, 0.3176, 0.735], ["O", 0.1603, 0.3299, 0.9636], ["O", 0.0668, 0.3536, 0.9142], ["Ga", 0.5476, 0.7514, 0.681], ["O", 0.0707, 0.9237, 0.904], ["O", 0.0124, 0.348, 0.8404], ["O", 0.337, 0.1515, 0.9649], ["Ga", 0.6845, 0.3543, 0.8918], ["Ga", 0.6079, 0.9332, 0.8297], ["O", 0.0063, 0.5172, 0.6421], ["Ga", 0.1734, 0.0091, 0.9402], ["Ga", 0.1131, 0.1687, 0.7235], ["O", 0.319, 0.6068, 0.751], ["O", 0.32, 0.9992, 0.8621], ["Ga", 0.5035, 0.1534, 0.9481], ["O", 0.8488, 0.5372, 0.6913], ["O", 0.443, 0.5617, 0.6932], ["Ga", 0.5388, 0.163, 0.6717], ["Ga", 0.1933, 0.0902, 0.7876], ["O", 0.8347, 0.1613, 0.9631], ["O", 0.6217, 0.2501, 0.8551], ["Ga", 0.0431, 0.8264, 0.7372], ["Ga", 0.4002, 0.3812, 0.8231], ["Ga", 0.0068, 0.6922, 0.6692], ["O", 0.0245, 0.0285, 0.9611], ["O", 0.271, 0.1941, 0.9118], ["Ga", 0.1398, 0.3601, 0.7825], ["O", 0.0958, 0.1859, 0.8025], ["O", 0.329, 0.6769, 0.6446], ["Ga", 0.1904, 0.6675, 0.7623], ["O", 0.8542, 0.3273, 0.7448], ["O", 0.8632, 0.6098, 0.7992], ["Ga", 0.6631, 0.6075, 0.9378], ["O", 0.4983, 0.8727, 0.9073], ["O", 0.0058, 0.6139, 0.7458], ["O", 0.6557, 0.8255, 0.963], ["O", 0.3437, 0.3068, 0.8601], ["Ga", 0.898, 0.9009, 0.891], ["O", 0.5259, 0.1342, 0.7439], ["O", 0.1216, 0.3197, 0.7444], ["O", 0.8442, 0.1656, 0.6427], ["Ga", 0.8831, 0.2003, 0.6806], ["Ga", 0.3509, 0.3485, 0.6648], ["Ga", 0.7179, 0.6122, 0.7747], ["Ga", 0.8561, 0.4457, 0.7768], ["Ga", 0.1559, 0.5189, 0.6644], ["O", 0.2385, 0.8525, 0.7477], ["Ga", 0.6497, 0.7024, 0.8387], ["O", 0.329, 0.6715, 0.9643], ["O", 0.3279, 0.9782, 0.9229], ["O", 0.7179, 0.7595, 0.9088], ["Ga", 0.0686, 0.4876, 0.8884], ["Ga", 0.8999, 0.9112, 0.6798], ["O", 0.7253, 0.8089, 0.7004], ["Ga", 0.9843, 0.1844, 0.9397], ["O", 0.2101, 0.6518, 0.9139], ["O", 0.0116, 0.8371, 0.6967], ["O", 0.8333, 0.6573, 0.6447], ["O", 0.1043, 0.7046, 0.84], ["Ga", 0.6877, 0.4806, 0.6666], ["O", 0.1654, 0.8406, 0.9643], ["O", 0.9849, 0.982, 0.6447], ["O", 0.5232, 0.4903, 0.6446], ["Ga", 0.2075, 0.0853, 0.8775], ["O", 0.4876, 0.9839, 0.9652], ["O", 0.5085, 0.5039, 0.9626], ["Ga", 0.8136, 0.2913, 0.8431]]}, "definitions": "The barrier for holes is the channel's valence edge less the insulator's, and that for electrons is the insulator's conduction edge less the channel's. By our own rule, the glass's valence edge passes over one filled level for every 20 anions, which in oxides usually puts it 0.2 to 0.7 eV under the highest, and with nitrogen can put it further. Its conduction edge passes over up to as many empty levels that are spread over fewer than ten atoms.", "run_times": ["r²SCAN and HSE06 on the channel's crystal (8 atoms): 8 s on 16 vCPUs (Intel Xeon).", "melt, quench and vibrations of the glass with PET-MAD, 6 runs (125 atoms): 2,142 to 2,286 s each on 4 vCPUs (AMD EPYC).", "r²SCAN relaxation of the glass in the DFT code, 6 runs (125 atoms): 135 to 645 s each on 16 vCPUs (AMD EPYC, Intel Xeon).", "levels of the glass in the DFT code, once with HSE06 and twice with dielectric-dependent PBE0, 6 runs (125 atoms): 434 to 827 s each on 16 vCPUs (AMD EPYC).", "melt and quench of the insulator on the channel with PET-MAD, 10 runs (295 atoms): 834 to 2,271 s each on 16 vCPUs (AMD EPYC, Intel Xeon).", "r²SCAN relaxation of the stack in the DFT code, 10 runs (391 atoms): 189 to 667 s each on 16 vCPUs (AMD EPYC, Intel Xeon)."]}